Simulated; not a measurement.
{"formula": "V6GeSb", "space_group": "Pm-3", "property": "orbital make-up of the electronic states", "method": {"name": "r²SCAN, with Löwdin's projections of the states", "program": "our DFT code", "known_error": "In our tests on 61 crystals, our DFT code and VASP agreed within 0.05 eV on a centre and 1 point on a share nine times in ten, but another choice of orbitals often changes a share by 10 to 60% of itself, and typically moves a centre by 0.1 eV, or by 0.3 for an early metal's d and 0.7 for a metal's p."}, "notes": ["Our DFT code projects the states on free atoms' orbitals, made orthogonal by Löwdin's method, and our own script averages over energy, so counts and shares are approximate.", "A shell's centre is the mean energy of the middle 80% of its filled states, over all its element's atoms, and its marks are the means around their 10% and 90% points. Its count includes its share of the bonds, so a formally empty shell has one too.", "Energies are from the Fermi level, and states are counted down to −17 eV. A shell may have gaps between its marks, so its centre is a mean and needn't be a level. Weight in a distant band can pull a mark far out, and the centre too.", "Densities of states are of both spins, and are converged to about 5%, except beside narrow peaks and in dips. Those at the Fermi level are averaged over about 0.1 eV, so beside a steep edge they take in its tail.", "The rest of the states lies in shells that aren't named, such as most elements' outer s, or in no orbital, as between the atoms. Most metals' empty p shells aren't projected on, so their neighbours' counts and shares take in part of that weight.", "These states are calculated without spin–orbit coupling, which would split Sb 5p."], "values": {"filled_shells": {"V 3d": {"electrons_per_atom": 4.1, "centre_eV": -1.38, "lower_mark_eV": -3.8, "upper_mark_eV": -0.2}, "Ge 4s": {"electrons_per_atom": 1.3, "centre_eV": -9.47, "lower_mark_eV": -9.7, "upper_mark_eV": -7.2}, "Ge 4p": {"electrons_per_atom": 3.3, "centre_eV": -3.41, "lower_mark_eV": -5.3, "upper_mark_eV": -1.5}, "Sb 5s": {"electrons_per_atom": 1.4, "centre_eV": -10.94, "lower_mark_eV": -11.4, "upper_mark_eV": -8.1}, "Sb 5p": {"electrons_per_atom": 3.7, "centre_eV": -4.46, "lower_mark_eV": -5.7, "upper_mark_eV": -2.1}}, "states_at_the_fermi_level_per_eV_per_atom": 1.0, "mean_states_per_eV_per_atom_in_ranges_from_the_fermi_level": {"−1.5 to 0 eV": 1.26, "−0.3 to 0 eV": 1.83, "0 to 0.3 eV": 0.46, "0 to 1.5 eV": 0.61}, "shares_at_the_fermi_level_percent": {"V 3d": 91, "Sb 5p": 1, "Ge 4p": 1, "the rest": 7}, "states_at_the_fermi_level_per_eV_per_atom_of_its_element": {"V 3d": 1.22, "Ge 4s": 0.008, "Ge 4p": 0.083, "Sb 5s": 0.007, "Sb 5p": 0.086}}, "structure": {"cell": {"a": 4.826}, "sites": [["V", "6f", 0.2405, 0, 0.5], ["Ge", "1a", 0, 0, 0], ["Sb", "1b", 0.5, 0.5, 0.5]], "relaxed_in": "r²SCAN", "starting_structure": "a calculated one, made by putting other elements into a structure from the Materials Project or the Crystallography Open Database and relaxing it with the learned potential PET-OMat"}, "ground_state": {"method": "r²SCAN", "program": "our DFT code", "energy_above_hull_meV_per_atom": 16, "magnetic_order": "none"}, "notes_on_the_results": {"notes": ["Within 1.5 eV of the Fermi level the density of states, per eV and atom and averaged over about 0.1 eV, is highest (1.88) at −0.15 eV. It stays above half of that from −0.72 to +0.03 eV. Within 1.5 eV of the Fermi level it is lowest (0.30) at +0.30 eV."]}, "run_times": {"this_property": ["Our DFT code, r²SCAN single point with density of states (8 atoms, 8×8×8 k-mesh, 14×14×14 k-mesh for the density of states): 25 s on 4 vCPUs (AMD EPYC)."]}}